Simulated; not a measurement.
{"formula": "Y6Cu5Ag", "space_group": "Cmmm", "property": "relaxed structure and formation energy", "method": {"name": "r²SCAN", "program": "dft", "known_error": "On alloys and other crystals with few anions or none in our tests, it missed measured formation enthalpies by 0.05 eV per atom and volumes by 1.5% on average. Its competing phases and elements may have used any of our builds. Put on one zero, their energies agreed within 0.13 meV per atom in nine of ten, but about one magnetic run in fifty ended in another state."}, "notes": ["A learned potential took the relaxation's first steps, and DFT finished it. No distortion of lower symmetry was looked for, except any that an order of spins or orbitals brings, so the crystal may be unstable against one.", "The hull is built from a list of measured and predicted phases of these elements, in the same method. Most of those were relaxed by a learned potential and then loosely by DFT, which in a few left the potential's cell as it was.", "In our tests the cohesive energies of 22 transition metals missed by 0.4 eV per atom on average, and a compound carries its elements' errors in proportion.", "The states at the Fermi level are averaged over about 0.1 eV.", "A label such as Y1 counts that element's sites, in the structure's order.", "The formation energy is relative to hcp Y (ferromagnetic in r²SCAN, unlike the real metal; the moments lower that metal by about 40 meV per Y atom), fcc Cu and fcc Ag.", "Our list of phases has no other structure of this formula, so none was compared."], "structure": {"cell": {"a": 4.937, "b": 14.809, "c": 6.991}, "sites": [["Y", "4k", 0, 0, 0.2432], ["Y", "8n", 0, 0.3305, 0.247], ["Cu", "2b", 0.5, 0, 0], ["Cu", "4i", 0, 0.1654, 0], ["Cu", "4j", 0, 0.1656, 0.5], ["Ag", "2c", 0.5, 0, 0.5]], "relaxed_in": "r²SCAN", "before_relaxation": {"source": "a calculated one from the Alexandria database", "space_group": "Cmmm", "cell": {"a": 4.983, "b": 14.953, "c": 6.987}, "sites": [["Y", "4k", 0, 0, 0.2432], ["Y", "8n", 0, 0.3304, 0.2469], ["Cu", "2b", 0.5, 0, 0], ["Cu", "4i", 0, 0.1651, 0], ["Cu", "4j", 0, 0.1655, 0.5], ["Ag", "2c", 0.5, 0, 0.5]]}}, "values": {"formation_energy_eV_per_atom": -0.232, "energy_above_hull_meV_per_atom": 24, "cohesive_energy_eV_per_atom": 4.15, "band_gap_eV": 0.0, "states_at_fermi_level_per_eV_per_atom": 0.54, "unenhanced_sommerfeld_coefficient_mJ_per_K2_per_mol_of_atoms": 1.27, "density_g_per_cm3": 6.23, "volume_Å3_per_atom": 21.3, "magnetic_order": "none", "dimensions_of_bonding": 3, "is_polar": false, "nearest_neighbours_Å": {"Y–Cu": 2.98, "Y–Ag": 3.05}, "neighbours": {"Y1": "6 Cu (2 at 2.98, 2 at 3.00 and 2 at 3.04 Å), 2 Ag at 3.05 Å and 6 Y (1 at 3.40, 4 at 3.52 and 1 at 3.59 Å)", "Y2": "7 Cu at 2.99 to 3.05 Å, 1 Ag at 3.07 Å and 6 Y at 3.43 to 3.54 Å", "Cu1": "8 Y (4 at 3.00 and 4 at 3.05 Å), 4 Cu at 3.48 Å and 2 Ag at 3.50 Å", "Cu2": "8 Y (2 at 2.98, 2 at 2.99 and 4 at 3.01 Å) and 6 Cu (2 at 3.48, 2 at 3.50 and 2 at 3.52 Å)", "Cu3": "8 Y (2 at 3.02 and 6 at 3.04 Å), 2 Ag at 3.48 Å and 4 Cu (2 at 3.50 and 2 at 3.51 Å)", "Ag": "8 Y (4 at 3.05 and 4 at 3.07 Å) and 6 Cu (4 at 3.48 and 2 at 3.50 Å)"}, "lowest_mixture_of_other_formulas": [{"formula": "YCu", "space_group": "Pnma", "share_of_atoms": 0.833, "formation_energy_eV_per_atom": -0.242, "structure_is_from": "the Materials Project"}, {"formula": "YAg", "space_group": "Pm-3m", "share_of_atoms": 0.167, "formation_energy_eV_per_atom": -0.323, "structure_is_from": "the Materials Project"}], "energy_above_that_mixture_meV_per_atom": 24}, "notes_on_the_results": {"notes": ["No lower state came from starting with parallel spins."]}, "run_times": {"relaxation_and_ground_state": ["The learned potential PET-MAD, first guess at the structure, which DFT may not use (12 atoms): 11 s on 4 vCPUs (AMD EPYC).", "r²SCAN single point, 4 runs (12 atoms): from 13 s (144 k-points, light settings) to 29 s (144 k-points, spin-polarised, light settings) on 4 vCPUs (AMD EPYC), summing to 84 s.", "r²SCAN single point (12 atoms, 360 k-points): 12 s on 16 vCPUs (AMD EPYC).", "r²SCAN relaxation (12 atoms, 144 k-points, 4 steps): 10 s on 16 vCPUs (AMD EPYC).", "r²SCAN single point with band energies (12 atoms, 200 k-points, bands at 190 k-points): 19 s on 16 vCPUs (AMD EPYC).", "Together these used 17 vCPU-minutes."]}}